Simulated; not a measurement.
{"subject": "A step of wet etching: the Si–O bond of Si(OSiH₃)₃–OH, attacked in water by H₂PO₄⁻, with 3 further water molecules", "context": "The cluster is a free molecule that stands for one site of SiO₂, with no lattice to hold it. The etchant is met in hot phosphoric acid. Clusters and etchants are crossed systematically, so this needn't be a workable etch, and one step's rate isn't a film's etch rate.", "cluster_smiles": "[SiH3]O[Si:1](O[SiH3])(O[SiH3])[OH:2]", "etchant_smiles": "[O-:3]P(O)(O)=O", "numbered_atoms": "1 is the centre, 2 leaves it, and 3 or an atom like it attacks. Protons on N, O, S and halogens are free to move, so the names are of the starting forms.", "total_charge": -1, "method": {"search": "A learned potential (OrbMol-v2), with a correction for the solvent that we fitted to DFT, searched at random for the complexes, intermediates and saddles, with protons passing directly or by way of the other molecules. It kept only paths on which the named etchant breaks the named bond, though a water may bind the centre too, and which leave the cluster's other bonds whole. So an attack by another of the molecules, on another bond or on a capping group may be faster. Most of that search ran on a quicker network that we taught to copy the potential, which then refined the lowest. All structures are closed shells, so no path by way of radicals, or of the solid's own electrons and holes, was searched.", "structures_and_vibrations": "B3LYP-D4 in PySCF, in a C-PCM continuum of water with SMD's radii (but at least 2 Å for metals), then converged the lowest candidates, followed each saddle downhill to both its ends by relaxations in short steps, and gave the vibrations, by differences of its forces. Its basis is def2-SVP on H to F, and def2-TZVP on heavier atoms without the main groups' f functions, with diffuse functions on N, chalcogens and halogens. Every structure, vibration and energy here is from DFT or beyond. ", "energies": "Final energies are single points by PySCF, in the def2-TZVPD basis with density fitting, in SMD's continuum of water at 25 °C, with SMD18's radii for Br and I and at least 2 Å for each metal. Elements past Kr have def2's scalar-relativistic core potentials, and there is no other relativity, no spin–orbit coupling and no counterpoise correction. The second continuum is C-PCM, with 1.2 times the van der Waals radii (1.32 Å for H, and at least 2.4 Å for metals) and no surface tensions. The values in a vacuum are on the same structures. There most ions with two or more negative charges don't bind their last electrons, which only the basis holds in. CCSD(T) is a composite estimate of its basis limit in a vacuum, with ωB97M-V's solvation energy added: Hartree–Fock in quadruple zeta, MP2's correlation extrapolated from triple and quadruple zeta (both by PySCF), and Psi4's DLPNO-CCSD(T) less its local MP2 in triple zeta, with its normal cut-offs, but for a tight one on pairs and looser ones on triples. The bases are jun-cc-pV(n+d)Z for H, B to F and Al to Cl, cc-pwCVnZ for the d block, and aug-cc-pwCVnZ less its highest diffuse shell for the heavier p block, with core potentials from Cu on. The d block's outer cores and the heavier p block's d shells are correlated, and other cores are frozen. On 14 small reactions of ours, the local approximation was 0.014 eV (0.6% of their mean size) from canonical CCSD(T) on average, and at most 0.04 eV (3%), and bound every complex a little too weakly.", "charges_and_bond_orders": "Charges, Wiberg's bond orders (both in intrinsic atomic orbitals) and frontier levels are ωB97M-V's in SMD. Atoms are numbered by their lines in that point's own structure, and angles are in degrees.", "free_energies": "A free energy adds to each method's energy the zero-point and thermal terms of a rigid rotor and harmonic oscillator, with Grimme's free-rotor entropy for soft modes, at 1 mol/L. Each state is the lowest arrangement that was found for it, with no symmetry number or entropy of conformers, so values are for one bond. Changes of conformer and of hydrogen bonds, the moves of protons away from an intermediate's centre or within the reactants' and products' complexes, and a metal's uptake of water are all taken to be fast.", "barriers_and_rates": "The barrier is the largest rise in free energy along the path, from the separate reactants, their complex, or any intermediate that is reached before that rise's top. B3LYP-D4, with estimated thermal terms, judges which minima off the path are so reached. But where such a minimum seemed deep enough to raise the barrier, and its way in lay within about 30 kJ/mol of that top, ωB97M-V at 25 °C settles it for all methods. Every method's barrier is along the path that is lowest by ωB97M-V, which needn't be its own lowest. Rates are Eyring's, with no tunnelling or recrossing. The continuum is that of pure water at 25 °C at every temperature, which is a rough stand-in for a hot or concentrated bath, and its own entropy is counted in the energy. Bringing molecules together costs a gas's entropy here, so a barrier from the separate reactants probably grows too fast with temperature, by roughly 15 kJ/mol in 100 K, and these rates give no reliable activation energy."}, "known_errors": "These calculations missed their check against measurements, in every method. On 31 measured rates of molecules in water, ωB97M-V's barriers are 13 kJ/mol (17%) off on average, which is over a hundredfold in rate. It orders 49 of 53 clearly different pairs of molecules' rates rightly, but its differences are about as far off as the measured ones are large. Against 19 etch rates of Si, Ge and their compounds, each taken as one site's barrier, it's 27 kJ/mol (30%) off, and orders only 16 of 21 clear pairs rightly, so it doesn't predict selectivities. Its 22 activation energies are 30 kJ/mol (51%) too low on average. No molecule tested an oxidation, fluoride's attack on Si, or any bond of Si or Ge but Si–O, and nothing tested HfO₂, ZrO₂, a low-k film or any III–V compound but AlN. For Si–O bonds, ωB97M-V's barriers are 13 kJ/mol (19%) too high on average for four methylsiloxanes with H₃O⁺ and OH⁻, but 30 (30%) too low against six etch rates of silica. In our own tests, three new searches in place of the one, with an earlier and less thorough way of following them up, moved 102 barriers by 4 kJ/mol (6%) on average, 13 of them by over 10, and by at most 26. Converging and vibrating the structures again in a triple-zeta basis on every atom moved 21 smaller cases' barriers by 1.2 kJ/mol (1.4%) on average, and by at most 4. The forces leave out the grid's response. Adding it, on a finer grid, moved 34 structures' free energies by 0.3 kJ/mol on average (0.4% of a typical barrier), and by at most 3.", "separate_reactants": {"about": "The zero of every level is the cluster alone at 1 mol/L, and the etchant together with its waters at 1 mol/L, each in the continuum.", "cluster": {"centre": "Si2", "centre's_charge": 1.96, "centre's_neighbours": [{"atoms": "Si2–O1", "group": "OH, which leaves", "length_ang": 1.63, "bond_order": 0.76, "charge": -0.91, "hydrogen_bonds_accepted": 0}, {"atoms": "Si2–O3", "group": "O(Si)", "length_ang": 1.622, "bond_order": 0.72, "charge": -1.02, "hydrogen_bonds_accepted": 0, "angle_from_the_leaving_atom": 111}, {"atoms": "Si2–O5", "group": "O(Si)", "length_ang": 1.616, "bond_order": 0.73, "charge": -1.02, "hydrogen_bonds_accepted": 0, "angle_from_the_leaving_atom": 106}, {"atoms": "Si2–O7", "group": "O(Si)", "length_ang": 1.622, "bond_order": 0.72, "charge": -1.02, "hydrogen_bonds_accepted": 0, "angle_from_the_leaving_atom": 111}], "highest_filled_eV": -11.045, "lowest_empty_eV": 0.694}, "etchant_with_its_waters": {"molecules": "H₂PO₄⁻ + 3 H₂O", "highest_filled_eV": -10.132}}, "mechanism": "associative: the centre takes a new group, and the bond breaks afterwards", "lowest_path_found": [{"point": "the reactants' complex", "molecules": "Si₄H₁₀O₄ + H₂PO₄⁻ + 3 H₂O", "free_energy_at_25_C_kJ_per_mol": {"ωB97M-V": 13.7, "PBE0-D3(BJ)": 9.7, "r²SCAN-D4": 7.1, "LC-ωPBE-D3(BJ)": 12.1, "ωB97M-V in C-PCM": 13.9}, "energy_without_thermal_terms_by_ωB97M-V_kJ_per_mol": -50.8, "centre": "Si3", "centre's_charge": 1.93, "centre's_neighbours": [{"atoms": "Si3–O8", "group": "OH, which leaves", "length_ang": 1.622, "bond_order": 0.78, "charge": -0.91, "hydrogen_bonds_accepted": 1}, {"atoms": "Si3–O2", "group": "O(Si)", "length_ang": 1.622, "bond_order": 0.73, "charge": -1.01, "hydrogen_bonds_accepted": 0, "angle_from_the_leaving_atom": 107}, {"atoms": "Si3–O4", "group": "O(Si)", "length_ang": 1.631, "bond_order": 0.71, "charge": -1.01, "hydrogen_bonds_accepted": 1, "angle_from_the_leaving_atom": 111}, {"atoms": "Si3–O6", "group": "O(Si)", "length_ang": 1.615, "bond_order": 0.73, "charge": -1.01, "hydrogen_bonds_accepted": 0, "angle_from_the_leaving_atom": 113}]}, {"point": "saddle 1", "what": "Between the two ends of its descents, Si3–O12 forms.", "unstable_mode_per_cm": "97i", "that_mode_mostly_changes": ["Si3–O12"], "free_energy_at_25_C_kJ_per_mol": {"ωB97M-V": 44.6, "PBE0-D3(BJ)": 51.4, "r²SCAN-D4": 46.6, "LC-ωPBE-D3(BJ)": 46.1, "ωB97M-V in C-PCM": 42.6}, "energy_without_thermal_terms_by_ωB97M-V_kJ_per_mol": -29.8, "centre": "Si3", "centre's_charge": 1.87, "centre's_neighbours": [{"atoms": "Si3–O8", "group": "OH, which leaves", "length_ang": 1.66, "bond_order": 0.7, "charge": -0.87, "hydrogen_bonds_accepted": 2}, {"atoms": "Si3–O2", "group": "O(Si)", "length_ang": 1.703, "bond_order": 0.6, "charge": -1.01, "hydrogen_bonds_accepted": 1, "angle_from_the_leaving_atom": 98}, {"atoms": "Si3–O4", "group": "O(Si)", "length_ang": 1.639, "bond_order": 0.71, "charge": -1.0, "hydrogen_bonds_accepted": 0, "angle_from_the_leaving_atom": 118}, {"atoms": "Si3–O6", "group": "O(Si)", "length_ang": 1.636, "bond_order": 0.72, "charge": -1.01, "hydrogen_bonds_accepted": 0, "angle_from_the_leaving_atom": 118}, {"atoms": "Si3–O12", "group": "O(P)", "length_ang": 2.17, "bond_order": 0.26, "charge": -1.0, "hydrogen_bonds_accepted": 0, "angle_from_the_leaving_atom": 83}]}, {"point": "intermediate 1", "what": "an adduct", "molecules": "Si₄H₁₂PO₈⁻ + 3 H₂O", "free_energy_at_25_C_kJ_per_mol": {"ωB97M-V": 33.2, "PBE0-D3(BJ)": 37.5, "r²SCAN-D4": 32.3, "LC-ωPBE-D3(BJ)": 34.1, "ωB97M-V in C-PCM": 30.9}, "energy_without_thermal_terms_by_ωB97M-V_kJ_per_mol": -45.5, "centre": "Si3", "centre's_charge": 1.86, "centre's_neighbours": [{"atoms": "Si3–O8", "group": "OH, which leaves", "length_ang": 1.7, "bond_order": 0.65, "charge": -0.84, "hydrogen_bonds_accepted": 2}, {"atoms": "Si3–O2", "group": "O(Si)", "length_ang": 1.667, "bond_order": 0.67, "charge": -1.01, "hydrogen_bonds_accepted": 0, "angle_from_the_leaving_atom": 119}, {"atoms": "Si3–O4", "group": "O(Si)", "length_ang": 1.665, "bond_order": 0.68, "charge": -1.02, "hydrogen_bonds_accepted": 0, "angle_from_the_leaving_atom": 120}, {"atoms": "Si3–O6", "group": "O(Si)", "length_ang": 1.746, "bond_order": 0.56, "charge": -1.03, "hydrogen_bonds_accepted": 0, "angle_from_the_leaving_atom": 91}, {"atoms": "Si3–O12", "group": "O(P)", "length_ang": 1.826, "bond_order": 0.46, "charge": -0.98, "hydrogen_bonds_accepted": 0, "angle_from_the_leaving_atom": 86}]}, {"point": "saddle 2", "what": "Between the two ends of its descents, Si3–O8 breaks and H27 moves from O11 to O8.", "unstable_mode_per_cm": "668i", "that_mode_mostly_changes": ["O8–H27", "O11–H27"], "free_energy_at_25_C_kJ_per_mol": {"ωB97M-V": 52.1, "PBE0-D3(BJ)": 48.9, "r²SCAN-D4": 43.0, "LC-ωPBE-D3(BJ)": 46.7, "ωB97M-V in C-PCM": 47.3}, "energy_without_thermal_terms_by_ωB97M-V_kJ_per_mol": -11.6, "centre": "Si3", "centre's_charge": 1.86, "centre's_neighbours": [{"atoms": "Si3–O8", "group": "OH, which leaves", "length_ang": 1.857, "bond_order": 0.45, "charge": -0.77, "hydrogen_bonds_accepted": 2}, {"atoms": "Si3–O2", "group": "O(Si)", "length_ang": 1.736, "bond_order": 0.56, "charge": -1.02, "hydrogen_bonds_accepted": 0, "angle_from_the_leaving_atom": 178}, {"atoms": "Si3–O4", "group": "O(Si)", "length_ang": 1.661, "bond_order": 0.68, "charge": -1.01, "hydrogen_bonds_accepted": 0, "angle_from_the_leaving_atom": 88}, {"atoms": "Si3–O6", "group": "O(Si)", "length_ang": 1.665, "bond_order": 0.69, "charge": -1.02, "hydrogen_bonds_accepted": 0, "angle_from_the_leaving_atom": 88}, {"atoms": "Si3–O13", "group": "O(P)", "length_ang": 1.699, "bond_order": 0.61, "charge": -0.97, "hydrogen_bonds_accepted": 0, "angle_from_the_leaving_atom": 88}], "other_changing_bonds": [{"atoms": "O8–H27", "length_ang": 1.241, "bond_order": 0.38}, {"atoms": "O11–H27", "length_ang": 1.172, "bond_order": 0.45}]}, {"point": "the products' complex", "molecules": "Si₄H₁₀PO₇⁻ + 4 H₂O", "free_energy_at_25_C_kJ_per_mol": {"ωB97M-V": 11.6, "PBE0-D3(BJ)": 9.2, "r²SCAN-D4": 9.6, "LC-ωPBE-D3(BJ)": 8.0, "ωB97M-V in C-PCM": 15.8}, "energy_without_thermal_terms_by_ωB97M-V_kJ_per_mol": -51.3, "centre": "Si3", "centre's_charge": 1.94, "centre's_neighbours": [{"atoms": "Si3–O8", "group": "OH₂, which leaves", "length_ang": 3.941, "bond_order": 0, "charge": -0.84, "hydrogen_bonds_accepted": 0}, {"atoms": "Si3–O2", "group": "O(Si)", "length_ang": 1.626, "bond_order": 0.72, "charge": -1.0, "hydrogen_bonds_accepted": 1}, {"atoms": "Si3–O4", "group": "O(Si)", "length_ang": 1.608, "bond_order": 0.75, "charge": -1.01, "hydrogen_bonds_accepted": 0}, {"atoms": "Si3–O6", "group": "O(Si)", "length_ang": 1.616, "bond_order": 0.74, "charge": -1.01, "hydrogen_bonds_accepted": 0}, {"atoms": "Si3–O13", "group": "O(P)", "length_ang": 1.629, "bond_order": 0.71, "charge": -0.98, "hydrogen_bonds_accepted": 0}]}], "barrier": {"at_25_C_kJ_per_mol": {"ωB97M-V": 52.1, "PBE0-D3(BJ)": 51.4, "LC-ωPBE-D3(BJ)": 46.7}, "range_over_the_methods_kJ_per_mol": 5.5, "that_range_as_percent_of_ωB97M-V's_barrier": 11, "by_ωB97M-V_it_runs": "from the separate reactants to saddle 2", "its_parts_by_ωB97M-V_kJ_per_mol": {"energy_in_a_vacuum": -139.3, "the_continuum": 127.7, "zero_point_energy": 1.0, "thermal_enthalpy": -3.2, "minus_T_times_entropy": 65.9}, "the_same_rise_by_the_structures'_B3LYP-D4_kJ_per_mol": 58.8}, "rates": [{"celsius": 25, "barrier_by_ωB97M-V_kJ_per_mol": 52.1, "log10_of_the_rate_per_second_with_1_mol_per_L_of_etchant": {"ωB97M-V": 3.7, "PBE0-D3(BJ)": 3.8, "r²SCAN-D4": 4.6, "LC-ωPBE-D3(BJ)": 4.6, "ωB97M-V in C-PCM": 4.5}, "log10_of_the_dilute_rate_constant_from_the_separate_reactants_by_ωB97M-V_L_per_mol_s": 3.7}, {"celsius": 80, "barrier_by_ωB97M-V_kJ_per_mol": 64.0, "log10_of_the_rate_per_second_with_1_mol_per_L_of_etchant": {"ωB97M-V": 3.4, "PBE0-D3(BJ)": 3.5, "r²SCAN-D4": 4.2, "LC-ωPBE-D3(BJ)": 4.2, "ωB97M-V in C-PCM": 4.1}}, {"celsius": 160, "barrier_by_ωB97M-V_kJ_per_mol": 81.1, "log10_of_the_rate_per_second_with_1_mol_per_L_of_etchant": {"ωB97M-V": 3.2, "PBE0-D3(BJ)": 3.3, "r²SCAN-D4": 3.9, "LC-ωPBE-D3(BJ)": 3.8, "ωB97M-V in C-PCM": 3.7}}], "net_reaction": {"about": "That bond's reaction with the neutral reagent, between separate molecules in the continuum with no explicit water, each at 1 mol/L but for water, which is pure. Against eight measured equilibria, ωB97M-V's net reactions are 28 kJ/mol (109%) too favourable for the four in which HF replaces a borate's OH, and 6 (47%) off on average for the rest.", "smiles": "O=P(O)(O)O + O[Si](O[SiH3])(O[SiH3])O[SiH3] >> O + O=P(O)(O)O[Si](O[SiH3])(O[SiH3])O[SiH3]", "free_energy_at_25_C_kJ_per_mol": {"ωB97M-V": 6.7, "PBE0-D3(BJ)": 6.6, "r²SCAN-D4": 9.1, "LC-ωPBE-D3(BJ)": 2.5, "CCSD(T)": 6.4, "ωB97M-V in C-PCM": 10.8}, "energy_without_thermal_terms_by_ωB97M-V_kJ_per_mol": -19.7}, "other_saddles_or_held_points": {"about": "These are the structures' own B3LYP-D4 energies, with no thermal terms, above the reactants' complex. None is on the paths above.", "list": [{"between": ["the products' complex", "an adduct"], "is_a_saddle": true, "energy_kJ_per_mol": 30.4, "changing_bonds_ang": ["Si–O 2.17"]}, {"between": ["the reactants' complex", "an adduct"], "is_a_saddle": true, "energy_kJ_per_mol": 74.5, "changing_bonds_ang": ["Si–O 1.85", "O–H 1.14", "O–H 1.30"]}]}, "starts_in_the_search": 9533, "series": ["Si–OH, with OH or OSiH₃ on the centre, in which what changes is the number of OSiH₃ groups on the centre", "Si(OSiH₃)₃–OH with each etchant"], "structures_ang": {"the separate cluster": ["O -2.136 1.673 -0.412", "Si -0.853 0.694 -0.181", "O -0.679 -0.334 -1.424", "Si -0.400 -1.881 -1.924", "O -1.164 -0.119 1.180", "Si -0.639 -0.753 2.608", "O 0.509 1.562 -0.025", "Si 2.131 1.660 -0.311", "H -2.162 2.243 -1.194", "H -0.120 -2.741 -0.749", "H 0.766 -1.879 -2.837", "H -1.598 -2.378 -2.639", "H -0.802 -2.225 2.562", "H 0.788 -0.408 2.813", "H -1.459 -0.191 3.706", "H 2.403 2.894 -1.083", "H 2.575 0.473 -1.080", "H 2.839 1.712 0.989"], "the reactants' complex": ["Si -2.709 -3.180 1.274", "O -2.060 -1.677 1.072", "Si -0.946 -0.768 0.321", "O -1.506 -0.288 -1.134", "Si -2.855 0.257 -1.924", "O 0.376 -1.647 0.024", "Si 1.842 -2.325 0.320", "O -0.655 0.504 1.285", "O 3.011 3.401 -0.291", "P 2.221 2.291 0.322", "O 2.798 2.021 1.782", "O 2.500 0.894 -0.410", "O 0.712 2.497 0.388", "O 1.276 0.429 3.273", "O 0.963 0.568 -2.563", "O -0.351 2.930 -2.074", "H -1.625 -4.187 1.361", "H -3.494 -3.170 2.529", "H -3.594 -3.498 0.129", "H -3.906 -0.788 -1.875", "H -2.472 0.526 -3.326", "H -3.356 1.493 -1.279", "H 1.639 -3.770 0.585", "H 2.699 -2.163 -0.875", "H 2.480 -1.700 1.500", "H -0.144 1.299 0.908", "H 2.249 1.398 2.348", "H 1.942 0.747 -1.231", "H 1.668 -0.456 3.319", "H 0.510 0.337 2.661", "H 0.258 -0.044 -2.290", "H 0.512 1.449 -2.546", "H -0.003 2.872 -1.148", "H 0.021 3.749 -2.434"], "saddle 1": ["Si 0.823 -0.465 -3.186", "O 1.066 -0.687 -1.573", "Si 0.003 -0.506 -0.255", "O -1.370 -0.396 -1.144", "Si -3.003 -0.361 -0.919", "O 0.368 -1.921 0.480", "Si -0.111 -2.796 1.792", "O 0.646 0.892 0.368", "O -2.127 0.027 3.840", "P -1.502 0.597 2.616", "O -0.011 1.092 2.953", "O -1.397 -0.297 1.390", "O -2.307 1.924 2.230", "O 3.055 1.679 -0.473", "O -1.096 3.057 0.123", "O 3.705 -0.966 -0.825", "H -0.083 -1.496 -3.750", "H 2.149 -0.586 -3.840", "H 0.266 0.880 -3.474", "H -3.581 -0.433 -2.286", "H -3.487 -1.532 -0.153", "H -3.463 0.897 -0.296", "H 0.697 -4.041 1.747", "H -1.541 -3.170 1.725", "H 0.185 -2.103 3.066", "H 1.536 1.180 0.016", "H 0.493 1.136 2.099", "H -1.595 2.978 -0.704", "H 3.486 0.797 -0.589", "H 3.535 2.106 0.253", "H -0.410 2.353 0.076", "H -1.942 2.389 1.422", "H 4.240 -1.211 -1.594", "H 2.770 -1.018 -1.134"], "intermediate 1": ["Si -0.742 -2.967 -0.281", "O 0.079 -1.763 -1.040", "Si 0.546 -0.211 -0.654", "O 2.031 0.066 0.048", "Si 3.486 0.493 -0.591", "O 1.163 0.074 -2.262", "Si 1.269 -0.880 -3.580", "O -0.568 1.064 -0.820", "O -1.129 -0.418 3.293", "P 0.229 -0.305 2.481", "O 0.774 1.172 2.706", "O -0.183 -0.445 1.005", "O 1.212 -1.281 3.012", "O -2.871 1.307 2.358", "O -3.216 0.409 -0.225", "O -0.735 2.809 1.273", "H -0.817 -4.095 -1.243", "H -2.126 -2.553 0.065", "H -0.050 -3.438 0.942", "H 3.433 1.820 -1.252", "H 4.433 0.573 0.549", "H 3.996 -0.515 -1.551", "H -0.065 -1.282 -4.102", "H 2.062 -2.115 -3.337", "H 1.958 -0.103 -4.645", "H -0.508 1.474 -1.697", "H 0.250 1.876 2.220", "H -0.686 2.292 0.430", "H -1.847 0.218 2.964", "H -3.115 0.938 1.473", "H -3.273 -0.559 -0.251", "H -2.286 0.612 -0.476", "H -0.458 3.713 1.062", "H -2.245 2.024 2.125"], "saddle 2": ["Si -2.343 1.698 -1.577", "O -2.061 0.971 -0.142", "Si -0.633 0.463 0.703", "O -1.101 -1.131 0.737", "Si -2.447 -1.879 0.148", "O -0.958 1.438 2.013", "Si -2.239 2.430 2.330", "O 0.935 -0.041 1.561", "O 2.050 2.641 -1.507", "P 1.815 1.250 -1.048", "O 2.683 0.805 0.166", "O 2.051 0.252 -2.245", "O 0.326 1.001 -0.592", "O 4.259 -1.486 0.145", "O 1.179 -2.167 -1.917", "O 1.750 -2.612 0.694", "H -1.716 3.043 -1.660", "H -1.860 0.887 -2.725", "H -3.813 1.864 -1.714", "H -2.292 -3.319 0.467", "H -3.687 -1.383 0.791", "H -2.556 -1.734 -1.324", "H -1.971 3.033 3.659", "H -2.355 3.522 1.334", "H -3.515 1.680 2.400", "H 0.954 0.191 2.502", "H 1.937 0.387 0.967", "H 1.712 -0.698 -2.104", "H 4.535 -1.710 -0.756", "H 3.798 -0.621 0.059", "H 1.294 -2.389 -0.953", "H 0.226 -2.213 -2.089", "H 1.351 -1.819 1.111", "H 2.691 -2.352 0.566"], "the products' complex": ["Si -2.065 0.246 2.507", "O -0.620 0.129 1.694", "Si 0.020 -0.814 0.534", "O -1.056 -1.956 0.178", "Si -1.480 -3.460 -0.345", "O 1.416 -1.440 1.052", "Si 3.024 -1.441 0.657", "O 0.822 -2.528 -2.924", "O -1.817 1.195 -1.332", "P -0.419 0.798 -1.978", "O 0.378 2.015 -2.349", "O -0.681 -0.241 -3.025", "O 0.387 0.097 -0.766", "O 2.267 2.736 -0.551", "O -1.714 3.327 0.192", "O 0.560 2.811 1.593", "H -3.183 0.317 1.541", "H -2.231 -0.935 3.385", "H -1.999 1.483 3.314", "H -2.071 -3.358 -1.697", "H -0.292 -4.343 -0.362", "H -2.488 -3.994 0.599", "H 3.734 -2.210 1.701", "H 3.206 -2.081 -0.667", "H 3.527 -0.047 0.609", "H 0.292 -1.693 -2.942", "H 0.340 1.879 1.769", "H 1.595 -2.315 -2.381", "H 2.859 1.975 -0.453", "H 1.608 2.460 -1.243", "H -1.793 2.013 -0.738", "H -2.451 3.392 0.818", "H 1.224 2.776 0.858", "H -0.900 3.208 0.752"]}, "run_times": ["search by a learned potential (OrbMol-v2) plus a model of solvation (34 atoms): 670 s on 32 vCPUs (Intel Xeon).", "convergence of saddles, with the descents to their ends, by B3LYP-D4 in C-PCM water, in PySCF, 5 runs (34 atoms): 975 to 2,248 s each on 16 vCPUs (AMD EPYC, Intel Xeon).", "relaxation of the lowest candidates by B3LYP-D4 in C-PCM water, in PySCF, 3 runs (34 atoms): 850 to 1,136 s each on 16 vCPUs (AMD EPYC, Intel Xeon).", "vibrations by B3LYP-D4 in C-PCM water, in PySCF, 10 runs (34 atoms): 619 to 896 s each on 32 vCPUs (AMD EPYC, Intel Xeon).", "def2-TZVPD single points in PySCF, in four functionals in SMD water, and in ωB97M-V also in C-PCM and a vacuum, 8 runs (34 atoms): 1,086 to 2,191 s each on 8 vCPUs (AMD EPYC, Intel Xeon).", "search by a learned potential (OrbMol-v2) plus a model of solvation, 3 runs (16 to 23 atoms): 213 to 487 s each on 16 vCPUs (AMD EPYC).", "relaxation of the lowest candidates by B3LYP-D4 in C-PCM water, in PySCF, 2 runs (18 to 23 atoms): 395 to 603 s each on 8 vCPUs (AMD EPYC).", "vibrations by B3LYP-D4 in C-PCM water, in PySCF, 3 runs (16 to 23 atoms): 207 to 815 s each on 16 vCPUs (AMD EPYC).", "relaxation of the lowest candidates by B3LYP-D4 in C-PCM water, in PySCF, 3 runs (3 to 16 atoms): 17 to 199 s each on 4 vCPUs (AMD EPYC).", "search by a learned potential (OrbMol-v2) plus a model of solvation, 2 runs (3 to 8 atoms): 10 to 161 s each on 4 vCPUs (AMD EPYC).", "vibrations by B3LYP-D4 in C-PCM water, in PySCF, 2 runs (3 to 8 atoms): 7 to 79 s each on 4 vCPUs (AMD EPYC).", "def2-TZVPD single points in PySCF, in four functionals in SMD water, and in ωB97M-V also in C-PCM and a vacuum, 5 runs (3 to 23 atoms): 18 to 795 s each on 4 vCPUs (AMD EPYC)."]}